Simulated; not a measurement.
{"formula": "NbVPt6", "space_group": "P4/mmm", "property": "magnetocrystalline anisotropy and orbital moments", "method": {"name": "r²SCAN with spin–orbit coupling, in the projected form, by second variation, summed by tetrahedra", "program": "dft", "known_error": "On 20 ferromagnetic metals in our tests, given their measured structures and orders, it had the measured easy direction for 16 and the anisotropy constant within a factor of two for 10, but another order can reverse its sign. r²SCAN has no unique form for spins that can tilt. On 60 random magnets with small cells, in the DFT code but with smearing, older PAW data and coarser k-meshes, the spin–orbit part in its multicollinear form, which we trust less, differed from the projected form's by a median of 21%, and had the other sign for 6. In the projected form, second variation came within 10% of self-consistent runs for 56 of the 58 of those that had both."}, "notes": ["With so heavy an element, second variation can be a third off a self-consistent result.", "The anisotropy is for 0 K, and includes the dipolar energy. We haven't tested the orbital moments against measurements.", "An element's sites are numbered as they come in the structure.", "The remaining notes are on the crystal's structure and ground state.", "r²SCAN can give a metal moments that are too large, or that the real one lacks, and can choose the wrong order."], "values": {"anisotropy_constant_MJ_per_m3": -0.54, "anisotropy_energy_meV_per_magnetic_atom": -0.42, "easy_plane_at_right_angles_to": "c", "direction_is_clear_of_the_k_point_error": true, "spin_magnetisation_T": 0.2, "orbital_moments_μB": {"spins along c": {"Nb": -0.034, "V": 0.039, "Pt1": 0.003, "Pt2": 0.025, "Pt3": 0.011}, "spins along a": {"Nb": -0.019, "V": 0.018, "Pt1": 0.002, "Pt2": 0.023, "Pt3": 0.012}}}, "structure": {"cell": {"a": 3.948, "c": 7.869}, "sites": [["Nb", "1a", 0, 0, 0], ["V", "1b", 0, 0, 0.5], ["Pt", "1c", 0.5, 0.5, 0], ["Pt", "1d", 0.5, 0.5, 0.5], ["Pt", "4i", 0, 0.5, 0.2488]], "relaxed_in": "r²SCAN", "starting_structure": "a calculated one from the Alexandria database"}, "ground_state": {"method": "r²SCAN", "program": "dft", "energy_above_hull_meV_per_atom": 36, "magnetic_order": "ferromagnetic"}, "notes_on_the_results": {"notes": ["Spin–orbit coupling is added to the collinear state by second variation. In r²SCAN the spin moments within atomic spheres are Nb 0.12, V 1.96 μB.", "The spins lie in the plane at right angles to c. Along c they cost 0.42 meV per magnetic atom more, so K = −0.54 MJ/m³, to within about 0.03 from the k-points and how they are summed.", "In meV per magnetic atom, the energy along a less that along c is made of −0.354 from spin–orbit coupling in second variation with smearing, −0.051 from removing the smearing and −0.011 from the dipolar fields between the atoms (without a sample's shape). Half the change in each element's spin–orbit energy is Nb −0.082, V −0.056, Pt −0.204. That splits what two elements cause together equally between them, and would add up to the first part if second order were exact.", "Orbital moments are means over a site's atoms, projected on orthogonalised (Löwdin) atomic orbitals, in second variation, and positive where parallel to the atom's spin.", "The anisotropy field 2|K|/M would be 6.8 T, but no field, magnetic hardness or energy product is given as a value where μ₀M is under 0.2 T.", "The dipolar part is summed over the spin density of the run without spin–orbit coupling. It leaves out each atom's field on itself, taking an atom to be all the points that lie nearest to it.", "In its projected form, r²SCAN sees the spin density only along the direction that is being tested, so a tilt of the spins away from that direction has no exchange field.", "The finest k-mesh has 3,456 points. The directions' energies are summed on it by tetrahedra, which have no smearing but converge more slowly with the k-mesh. The density, the spin and orbital moments and the elements' shares have a Gaussian smearing of 0.1 eV. The PAW data and the cutoff, of 627 eV, are the defaults of the DFT code."]}, "run_times": {"this_property": ["r²SCAN single point (8 atoms, 432 k-points, spin-polarised): 22 s on 4 vCPUs (Intel Xeon).", "NumPy and SciPy, dipolar sum over the spin density: 4 s on 4 vCPUs (Intel Xeon).", "r²SCAN single point with force-theorem magnetic anisotropy, continued from the converged state (8 atoms, 432 k-points, 3,456-point k-mesh for the non-self-consistent bands, spin-polarised): 3.2 min on 4 vCPUs (Intel Xeon).", "Together these used 15 vCPU-minutes."]}}